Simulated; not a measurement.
{"material": "amorphous Ta₅₄Si₃₀Al₈La₈ oxide", "family": "amorphous high-κ oxides", "design": {"base": "Ta", "second": "Si", "second_percent": 30, "third": "Al", "third_percent": 8, "fourth": "La", "fourth_percent": 8, "nitrogen": 0}, "nominal_atomic_percent": {"Al": 2.51, "La": 2.51, "O": 68.65, "Si": 9.4, "Ta": 16.93}, "method": "One cell of this glass, which learned potentials quenched from the melt and DFT then relaxed. One cell's values scatter about the glass's. Springs kept the hot anions from pairing. So fast a quench leaves more disorder than a real glass has, and the composition may really crystallise or unmix. VASP then calculated the cells in r²SCAN+rVV10 at one k-point, without spin. A learned potential proposes how the ions follow a strain or a field, and directions in which it slides are pinned. That can leave one cell's modulus a fifth too high. The moduli are Voigt's averages, an upper bound. Neighbours are counted within 1.32 times the cation's usual distance to its three nearest anions, and their means are over the cations. The mean bond length averages each kind of bond's median. The formation energy is from the elements' crystals and molecules, with no correction. The electrons' responses are plain r²SCAN's. The spectrum is of independent electrons on a finer mesh, with the empty bands raised by HSE06's shift. Tauc's line is fitted where α is 30,000 to 200,000 per cm, and no gap is given where it ends well below the cells' lowest transitions. The index is at 633 nm, from ε∞ in a finite field, with that spectrum's dispersion.", "check_against_measurements": {"summary": "Against measurements on dense films and bulk glasses of oxides and oxynitrides, this method's mean error, and its root-mean-square error in a change, were: density 1% low and 5% (45 cases); Young's modulus 18% low and 21% (29 cases); index 1% high and 3% (34 cases); dielectric constant κ 3% low and 37% (76 cases); Tauc gap 13% low and 23% (31 cases, and 1 with no value). Over amorphous materials of all sorts, they were 1% high and 2% for 50 bond lengths, and 1% high and 13% for 53 coordination numbers. No formation energy or thermal conductivity was compared.", "properties": {"density": {"bar": "met", "least_change_taken_as_resolved": "12%"}, "Young's modulus": {"bar": "missed, with an error in a change of 21% (23% among films), against a bar of 11% and 64% for predicting no change", "least_change_taken_as_resolved": "26%"}, "refractive index": {"bar": "missed, with an error in a change of 4.1% among films, against a bar of 3.5% and 19% for predicting no change", "least_change_taken_as_resolved": "7%"}, "dielectric constant κ": {"bar": "missed, with an error in a change of 37% (45% among films), against a bar of 15% and 90% for predicting no change", "least_change_taken_as_resolved": "57%"}, "Tauc gap": {"bar": "missed, with an error in a change of 23%, against a bar of 9% and 39% for predicting no change", "least_change_taken_as_resolved": "26%"}, "mean bond length": {"bar": "missed, with an error in a change of 2.7% among films, against a bar of 2% and 22% for predicting no change", "least_change_taken_as_resolved": "4%"}, "mean coordination number": {"bar": "missed, with an error in a change of 13% (15% among films), against a bar of 10% and 69% for predicting no change", "least_change_taken_as_resolved": "17%"}}}, "atoms_in_the_cell": {"Al": 3, "La": 2, "O": 70, "Si": 10, "Ta": 17}, "density_g_per_cm3": 5.642, "youngs_modulus_gpa": 88.006, "mean_coordination": 5.0, "mean_bond_length_angstrom": 1.905, "formation_energy_ev_per_atom": -3.08, "static_dielectric_constant": 11.173, "refractive_index": 1.868, "tauc_gap_ev": 5.133, "bulk_modulus_gpa": 56.744, "shear_modulus_gpa": 35.443, "electronic_dielectric_constant": 3.383, "hse06_gap_between_levels_at_gamma_ev": 5.11, "failures": [], "structure_from_the_learned_potential": {"cubic_cell_side_angstrom": 11.3, "positions_angstrom": {"Al": [[6.415, 3.795, 3.367], [0.006, 0.341, 6.592], [6.543, 1.558, 11.282]], "La": [[3.658, 11.21, 1.318], [1.668, 9.458, 4.484]], "O": [[5.057, 4.226, 2.369], [5.758, 3.994, 5.025], [4.181, 7.619, 8.526], [2.113, 4.416, 4.168], [9.838, 1.065, 7.166], [3.952, 1.68, 5.161], [1.508, 3.013, 11.042], [2.756, 2.431, 8.798], [6.678, 8.398, 1.125], [1.528, 5.241, 9.512], [6.98, 7.787, 8.527], [3.899, 9.091, 0.265], [8.209, 0.773, 0.133], [5.332, 6.565, 10.563], [7.989, 8.998, 6.308], [10.564, 5.313, 1.82], [6.041, 10.966, 0.611], [4.166, 6.11, 4.522], [2.747, 10.855, 6.376], [11.081, 6.696, 10.871], [0.322, 0.652, 4.904], [2.108, 8.207, 6.489], [0.479, 2.748, 2.29], [2.049, 0.227, 10.79], [3.001, 2.525, 1.814], [4.352, 4.865, 8.772], [9.526, 4.133, 6.983], [8.392, 2.648, 9.237], [1.812, 0.159, 2.738], [4.632, 8.965, 6.273], [1.58, 8.962, 8.759], [11.094, 7.362, 5.832], [1.758, 2.525, 6.138], [4.955, 1.279, 7.327], [6.705, 7.975, 4.37], [7.013, 3.308, 0.026], [9.245, 8.276, 4.04], [4.101, 6.766, 1.96], [8.576, 10.056, 2.201], [8.643, 5.882, 0.233], [10.526, 0.527, 1.284], [10.644, 1.369, 10.213], [5.208, 1.836, 1.118], [1.736, 7.317, 3.422], [4.188, 9.645, 3.471], [7.253, 2.218, 6.451], [9.876, 9.001, 8.271], [7.218, 5.159, 9.155], [4.219, 10.557, 8.659], [0.865, 4.913, 6.435], [0.069, 9.916, 6.405], [6.452, 2.036, 3.598], [2.028, 4.918, 1.591], [5.722, 1.229, 9.788], [10.387, 4.7, 4.371], [6.869, 10.826, 8.104], [8.022, 4.272, 2.945], [8.592, 6.434, 5.764], [9.514, 3.01, 0.74], [9.791, 2.011, 3.459], [5.621, 5.97, 6.763], [4.053, 3.971, 11.236], [8.164, 9.557, 10.204], [9.953, 7.936, 1.548], [6.183, 11.099, 5.073], [10.972, 9.996, 3.141], [1.135, 0.771, 7.972], [3.517, 4.368, 6.364], [10.961, 6.529, 8.192], [10.192, 4.504, 9.737]], "Si": [[8.166, 7.857, 5.152], [10.066, 6.476, 0.83], [9.735, 9.039, 2.725], [11.236, 5.717, 9.581], [4.421, 3.206, 1.327], [1.662, 3.361, 1.396], [2.034, 4.081, 5.734], [5.489, 0.284, 8.556], [9.698, 1.454, 0.274], [4.774, 5.144, 5.662]], "Ta": [[0.046, 0.757, 3.031], [9.797, 3.761, 2.751], [3.008, 4.103, 9.698], [3.272, 9.028, 7.823], [5.836, 1.663, 5.273], [10.4, 5.597, 5.99], [8.31, 4.309, 10.465], [1.182, 1.415, 9.818], [4.982, 7.705, 0.659], [5.479, 9.382, 4.745], [8.017, 9.278, 8.237], [7.578, 10.009, 0.601], [5.741, 6.292, 8.646], [8.771, 2.531, 7.463], [0.258, 8.35, 7.464], [2.801, 5.911, 3.119], [3.015, 1.294, 6.859]]}}, "structure_relaxed_by_dft": {"cubic_cell_side_angstrom": 11.249, "positions_angstrom": {"Al": [[6.395, 3.796, 3.324], [11.211, 0.298, 6.586], [6.5, 1.554, 11.246]], "La": [[3.623, 11.134, 1.333], [1.677, 9.394, 4.456]], "O": [[4.995, 4.203, 2.369], [5.746, 3.976, 4.98], [4.207, 7.608, 8.496], [2.103, 4.379, 4.117], [9.726, 0.927, 7.213], [3.935, 1.659, 5.09], [1.475, 2.996, 10.969], [2.731, 2.41, 8.729], [6.677, 8.363, 1.111], [1.52, 5.247, 9.474], [6.976, 7.78, 8.501], [3.903, 9.05, 0.226], [8.16, 0.788, 0.152], [5.318, 6.495, 10.512], [7.917, 8.956, 6.257], [10.517, 5.356, 1.831], [6.002, 10.899, 0.558], [4.129, 6.093, 4.509], [2.752, 10.773, 6.342], [11.02, 6.717, 10.814], [0.254, 0.69, 4.916], [2.119, 8.131, 6.468], [0.453, 2.751, 2.281], [2.028, 0.217, 10.758], [2.964, 2.496, 1.792], [4.331, 4.864, 8.707], [9.586, 4.011, 7.004], [8.332, 2.625, 9.257], [1.789, 0.162, 2.766], [4.631, 8.93, 6.24], [1.583, 8.925, 8.727], [11.06, 7.308, 5.785], [1.73, 2.507, 6.076], [4.93, 1.313, 7.27], [6.666, 7.85, 4.339], [6.944, 3.312, 0.085], [9.207, 8.163, 4.03], [4.126, 6.731, 1.956], [8.46, 10.046, 2.295], [8.585, 5.898, 0.234], [10.471, 0.517, 1.276], [10.576, 1.356, 10.145], [5.175, 1.791, 1.149], [1.722, 7.295, 3.366], [4.186, 9.581, 3.439], [7.221, 2.239, 6.43], [9.855, 8.976, 8.205], [7.203, 5.123, 9.104], [4.218, 10.539, 8.62], [0.915, 4.919, 6.426], [0.099, 9.839, 6.339], [6.471, 2.042, 3.544], [2.019, 4.902, 1.539], [5.675, 1.297, 9.742], [10.348, 4.653, 4.39], [6.858, 10.842, 8.066], [7.989, 4.314, 2.91], [8.553, 6.365, 5.802], [9.468, 3.022, 0.728], [9.695, 2.012, 3.427], [5.625, 5.947, 6.717], [4.046, 3.901, 11.157], [8.167, 9.54, 10.158], [9.863, 7.985, 1.51], [6.18, 11.05, 5.023], [10.883, 9.969, 3.176], [1.122, 0.746, 7.907], [3.527, 4.307, 6.322], [10.872, 6.476, 8.146], [10.151, 4.476, 9.74]], "Si": [[8.113, 7.77, 5.144], [10.002, 6.505, 0.827], [9.64, 9.018, 2.753], [11.178, 5.698, 9.556], [4.391, 3.171, 1.319], [1.635, 3.345, 1.364], [2.038, 4.058, 5.687], [5.47, 0.34, 8.51], [9.655, 1.462, 0.269], [4.767, 5.118, 5.626]], "Ta": [[0.012, 0.763, 3.044], [9.761, 3.78, 2.749], [2.995, 4.087, 9.628], [3.278, 9.006, 7.789], [5.831, 1.667, 5.221], [10.363, 5.548, 6.022], [8.263, 4.289, 10.461], [1.17, 1.393, 9.754], [4.987, 7.666, 0.64], [5.496, 9.315, 4.71], [8.003, 9.283, 8.196], [7.571, 9.991, 0.612], [5.751, 6.277, 8.597], [8.731, 2.457, 7.483], [0.281, 8.283, 7.421], [2.796, 5.884, 3.078], [2.996, 1.289, 6.791]]}}, "run_times": ["melt and quench on the learned potential PET-MAD-S 1.6, 6 runs (99 to 102 atoms): 3,841 to 5,104 s each on 4 vCPUs (Intel Xeon).", "r²SCAN+rVV10 relaxation in VASP, 6 runs (99 to 102 atoms): 763 to 2,235 s each on 16 vCPUs (AMD EPYC, Intel Xeon).", "r²SCAN response to a field in VASP, 3 runs (99 to 102 atoms): 1,360 to 3,021 s each on 16 vCPUs (AMD EPYC, Intel Xeon).", "r²SCAN+rVV10 force constants in VASP, 3 runs (99 to 102 atoms): 641 to 1,106 s each on 16 vCPUs (AMD EPYC, Intel Xeon).", "r²SCAN+rVV10 elastic constants in VASP, 5 runs (99 to 102 atoms): 961 to 1,787 s each on 16 vCPUs (AMD EPYC, Intel Xeon).", "HSE06 levels in VASP, 3 runs (99 to 102 atoms): 242 to 360 s each on 16 vCPUs (AMD EPYC, Intel Xeon).", "r²SCAN optical spectrum in VASP, 3 runs (99 to 102 atoms): 671 to 1,093 s each on 16 vCPUs (AMD EPYC, Intel Xeon).", "r²SCAN response to a field in VASP (again, by damped steps, as the Born charges had missed their sum rule), 2 runs (99 to 102 atoms): 2,791 to 3,730 s each on 16 vCPUs (AMD EPYC)."]}